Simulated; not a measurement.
{"formula": "HfRh", "space_group": "Pm-3m", "property": "surface energy and work function", "of": {"face": "(1 1 1)", "termination": "half a plane of Hf, with Rh at 0.94 Å beneath it as cut"}, "method": {"name": "r²SCAN on a slab", "program": "dft", "known_error": "In our r²SCAN tests, work functions were 0.2 eV too low on average and up to 0.7 (37 faces of 16 crystals), and five elements' mean surface energies within 21% of measurement; compounds' are untested."}, "notes": ["The surface stress is rough: in our test on one face of a metal, it went from 0.8 to 1.9 N/m with the mesh and the thickness.", "The cut leaves half of one plane on each side, and a face that ends in a whole plane can have very different values.", "The cut breaks 32.7 Hf–Rh (2.82 Å), 16.4 Hf–Hf (3.25 Å) and 16.4 Rh–Rh (3.25 Å) bonds per nm², for the two new faces together.", "The slab is bare and stoichiometric. A learned potential (PET-OMat) chose its cut and starting positions, from which r²SCAN relaxed it, with its middle held. A reconstruction may have been missed, and no other thickness was tried.", "The values leave out spin–orbit coupling.", "The remaining notes are on the crystal's structure and ground state.", "A real form can lie above another if it is made at high pressure or temperature. DFT can also misrank two forms, as r²SCAN puts rutile above anatase, and hcp Co above bcc."], "values": {"surface_energy_J_per_m2": 1.84, "work_function_eV": 3.44, "tensile_surface_stress_averaged_over_directions_N_per_m": 2.1, "outer_atoms_move_out_from_slab_middle_A": {"Hf": -0.22}}, "structure": {"cell": {"a": 3.254}, "sites": [["Hf", "1a", 0, 0, 0], ["Rh", "1b", 0.5, 0.5, 0.5]], "relaxed_in": "r²SCAN", "starting_structure": "a measured one from the Crystallography Open Database", "slab": {"atoms": 32, "thickness_A": 15.0, "surface_cell": {"a": 4.6, "b": 7.97, "gamma": 90.0}}}, "ground_state": {"method": "r²SCAN", "program": "dft", "energy_above_hull_meV_per_atom": 71, "magnetic_order": "none"}, "notes_on_the_results": {"notes": ["Another cut of this face gives 1.97 J/m², as the mean of its two sides.", "Another cut of this face gives 1.91 J/m².", "The remaining notes are on the crystal's structure and ground state.", "The crystal lies 71 meV per atom above another structure of this formula, one built by analogy with a form of ZrRh, in space group Cmcm."]}, "run_times": {"this_property": ["The learned potential PET-OMat, first guess at the structure, which DFT may not use (2 atoms): 7 s on 4 vCPUs (Intel Xeon).", "The learned potential PET-OMat, screening and relaxations of candidate slabs, 3 runs (at most 112 atoms): from 27 s (1 face) to 79 s (7 faces) on 16 vCPUs, summing to 2.2 min.", "r²SCAN relaxation in a fixed cell (14 atoms, 96 k-points, cell with vacuum, 4 steps): 36 s on 4 vCPUs (AMD EPYC 9R45).", "r²SCAN relaxation in a fixed cell, 5 runs (cell with vacuum): from 10 s (10 atoms, 144 k-points, 4 steps) to 54 s (32 atoms, 40 k-points, 5 steps) on 16 vCPUs (AMD EPYC), summing to 2.5 min.", "r²SCAN single point, 8 runs: from 16 s (2 atoms, 5,780 k-points) to 90 s (4 atoms, 2,940 k-points) on 4 vCPUs (Intel Xeon), summing to 7.5 min.", "r²SCAN single point, 3 runs (cell with vacuum): from 15 s (20 atoms, 144 k-points) to 1.8 min (32 atoms, 84 k-points) on 16 vCPUs, summing to 2.8 min.", "Together these used 2.5 vCPU-hours.", "These runs were for 6 cuts of its faces together."]}}